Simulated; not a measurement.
{"formula": "Zr5S4", "space_group": "I4/m", "property": "band gap", "method": {"name": "HSE06, without phonons or spin–orbit coupling", "program": "dft", "known_error": "In our tests HSE06 closed several narrow gaps, of up to 0.3 eV, and an optical one of 0.75 eV. A zero can also be false where the real crystal has a lower symmetry."}, "notes": ["The calculation keeps the crystal's symmetry, so it could miss a gap that needs orbitals or charges to order, or atoms to pair."], "structure": {"cell": {"a": 10.199, "c": 3.56}, "sites": [["Zr", "2a", 0, 0, 0], ["Zr", "8h", 0.2983, 0.3718, 0], ["S", "8h", 0.0617, 0.259, 0]], "relaxed_in": "r²SCAN", "starting_structure": "a calculated one from the Alexandria database"}, "values": {"band_gap_eV": 0.0}, "ground_state": {"method": "r²SCAN", "program": "dft", "energy_above_hull_meV_per_atom": 210, "band_gap_eV": 0.0, "magnetic_order": "none"}, "run_times": {"this_property": ["HSE06 single point with band energies (9 atoms, 81 k-points, bands at 10 k-points): 23 s on 16 vCPUs (AMD EPYC)."]}}